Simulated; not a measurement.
{"formula": "CaY2Zn2", "space_group": "Cmcm", "property": "relaxed structure and formation energy", "method": {"name": "r²SCAN", "program": "dft", "known_error": "On alloys and other crystals with few anions or none in our tests, it missed measured formation enthalpies by 0.05 eV per atom and volumes by 1.5% on average. Its competing phases and elements may have used any of our builds. Put on one zero, their energies agreed within 0.13 meV per atom in nine of ten, but about one magnetic run in fifty ended in another state."}, "notes": ["A learned potential took the relaxation's first steps, and DFT finished it. No distortion of lower symmetry was looked for, except any that an order of spins or orbitals brings, so the crystal may be unstable against one.", "The hull is built from a list of measured and predicted phases of these elements, in the same method. Most of those were relaxed by a learned potential and then loosely by DFT, which in a few left the potential's cell as it was.", "In our tests the cohesive energies of 22 transition metals missed by 0.4 eV per atom on average, and a compound carries its elements' errors in proportion.", "The states at the Fermi level are averaged over about 0.1 eV.", "A label such as Y1 counts that element's sites, in the structure's order.", "The formation energy is relative to fcc Ca, hcp Y (ferromagnetic in r²SCAN, unlike the real metal; the moments lower that metal by about 40 meV per Y atom) and hcp Zn.", "Our list of phases has no other structure of this formula, so none was compared."], "structure": {"cell": {"a": 3.627, "b": 26.795, "c": 5.221}, "sites": [["Ca", "4c", 0, 0.1413, 0.25], ["Y", "4c", 0, 0.7711, 0.25], ["Y", "4c", 0, 0.953, 0.25], ["Zn", "4c", 0, 0.3597, 0.25], ["Zn", "4c", 0, 0.5436, 0.25]], "relaxed_in": "r²SCAN", "before_relaxation": {"source": "a calculated one from the Alexandria database", "space_group": "Cmcm", "cell": {"a": 3.634, "b": 26.856, "c": 5.256}, "sites": [["Ca", "4c", 0, 0.1421, 0.25], ["Y", "4c", 0, 0.77, 0.25], ["Y", "4c", 0, 0.9533, 0.25], ["Zn", "4c", 0, 0.3597, 0.25], ["Zn", "4c", 0, 0.5444, 0.25]]}}, "values": {"formation_energy_eV_per_atom": -0.236, "energy_above_hull_meV_per_atom": 73, "cohesive_energy_eV_per_atom": 2.89, "band_gap_eV": 0.0, "states_at_fermi_level_per_eV_per_atom": 0.69, "unenhanced_sommerfeld_coefficient_mJ_per_K2_per_mol_of_atoms": 1.62, "density_g_per_cm3": 4.56, "volume_Å3_per_atom": 25.37, "magnetic_order": "none", "dimensions_of_bonding": 3, "is_polar": false, "nearest_neighbours_Å": {"Y–Zn": 2.99, "Ca–Zn": 3.18}, "neighbours": {"Ca": "6 Zn at 3.18 Å, 6 Y (2 at 3.51, 2 at 3.63 and 2 at 3.92 Å) and 2 Ca at 3.63 Å", "Y1": "2 Zn at 2.99 Å (75° apart), 6 Y (4 at 3.37 and 2 at 3.63 Å) and 4 Ca (2 at 3.51 and 2 at 3.92 Å)", "Y2": "8 Zn (2 at 3.03, 2 at 3.09 and 4 at 3.18 Å), 4 Y at 3.63 Å and 2 Ca at 3.63 Å", "Zn1": "4 Y (2 at 2.99 and 2 at 3.09 Å) and 4 Ca at 3.18 Å", "Zn2": "6 Y (2 at 3.03 and 4 at 3.18 Å) and 2 Ca at 3.18 Å"}, "shortest_distances_of_other_pairs_Å": {"Zn–Zn": 3.5}, "lowest_mixture_of_other_formulas": [{"formula": "YZn", "space_group": "Pm-3m", "share_of_atoms": 0.8, "formation_energy_eV_per_atom": -0.385, "structure_is_from": "the Materials Project"}, {"formula": "Ca", "share_of_atoms": 0.2}], "energy_above_that_mixture_meV_per_atom": 73}, "notes_on_the_results": {"notes": ["No lower state came from starting with parallel or opposed spins."]}, "run_times": {"relaxation_and_ground_state": ["The learned potential PET-MAD, first guess at the structure, which DFT may not use (10 atoms): 10 s on 4 vCPUs (AMD EPYC).", "r²SCAN single point, 11 runs (10 atoms): from 16 s (160 k-points, light settings) to 73 s (160 k-points, spin-polarised, light settings) on 4 vCPUs (Intel Xeon), summing to 7.8 min.", "r²SCAN single point, 2 runs: 16 s (10 atoms, 450 k-points) and 24 s (20 atoms, 100 k-points, spin-polarised, light settings) on 16 vCPUs.", "r²SCAN relaxation (10 atoms, 160 k-points, 4 steps): 15 s on 16 vCPUs (Intel Xeon).", "r²SCAN single point with band energies (10 atoms, 288 k-points, bands at 176 k-points): 13 s on 16 vCPUs (AMD EPYC).", "Together these used 50 vCPU-minutes."]}}